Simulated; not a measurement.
{"formula": "BaSm2Sc2O7", "space_group": "P4_2/mnm", "property": "orbital make-up of the electronic states", "method": {"name": "r²SCAN, with Löwdin's projections of the states", "program": "our DFT code", "known_error": "In our tests on 61 crystals, our DFT code and VASP agreed within 0.05 eV on a centre and 1 point on a share nine times in ten, but another choice of orbitals often changes a share by 10 to 60% of itself, and typically moves a centre by 0.1 eV, or by 0.3 for an early metal's d and 0.7 for a metal's p."}, "notes": ["Our DFT code projects the states on free atoms' orbitals, made orthogonal by Löwdin's method, and our own script averages over energy, so counts and shares are approximate.", "A shell's centre is the mean energy of the middle 80% of its filled states, over all its element's atoms, and its marks are the means around their 10% and 90% points. Its count includes its share of the bonds, so a formally empty shell has one too.", "What a shell has below the lowest energy that is counted, as in the 2s bands of N, O and F, is left out, so its count can be short.", "Energies are from the valence-band top, and states are counted down to −12 eV, or −17 for Ba 5p. A shell may have gaps between its marks, so its centre is a mean and needn't be a level. Weight in a distant band can pull a mark far out, and the centre too.", "The shares of the highest filled and the lowest empty state are means over any states that are degenerate with them. Those within 0.3 eV can differ, since a flatter band nearby can outweigh that state.", "The rest of the states lies in shells that aren't named, such as most elements' outer s, or in no orbital, as between the atoms. Most metals' empty p shells aren't projected on, so their neighbours' counts and shares take in part of that weight.", "The empty d shell of Ba is projected on for the shares, and not for the counts.", "The d shells of Ba, Sm and Sc are wide enough to take in part of the neighbours' states, so their weight in the filled states can be too high.", "These states are calculated without spin–orbit coupling, which would split Ba 5p.", "The remaining notes are on the crystal's structure and ground state.", "Sm is calculated as trivalent, with its 4f electrons held in the core, so their moment and levels are left out. Its PAW file is pslibrary's, regenerated with an added f projector that was set by agreement with VASP.", "The gap in r²SCAN is usually too narrow, but the 4f levels that are left out, above all Pr's and Tb's, can really lie inside a wide gap, and make the real one narrower still."], "structure": {"cell": {"a": 5.786, "c": 20.086}, "sites": [["Ba", "4f", 0.2391, 0.2391, 0], ["Sm", "8j", 0.2221, 0.2221, 0.1847], ["Sc", "8j", 0.2416, 0.2416, 0.3968], ["O", "4e", 0, 0, 0.0945], ["O", "4e", 0, 0, 0.3683], ["O", "4g", 0.2855, 0.7145, 0], ["O", "8h", 0, 0.5, 0.1157], ["O", "8j", 0.3177, 0.3177, 0.289]], "relaxed_in": "r²SCAN", "starting_structure": "a calculated one from the Materials Project"}, "values": {"filled_shells": {"Ba 5p": {"electrons_per_atom": 5.9, "centre_eV": -10.65, "lower_mark_eV": -10.9, "upper_mark_eV": -9.7}, "Sm 5d": {"electrons_per_atom": 1.2, "centre_eV": -2.1, "lower_mark_eV": -3.1, "upper_mark_eV": -0.8}, "Sc 3d": {"electrons_per_atom": 1.2, "centre_eV": -2.18, "lower_mark_eV": -3.1, "upper_mark_eV": -1.0}, "O 2p": {"electrons_per_atom": 5.0, "centre_eV": -1.53, "lower_mark_eV": -2.9, "upper_mark_eV": -0.4}}, "shares_within_0.3_eV_of_the_valence_band_top_percent": {"O 2p": 93, "Sm 5d": 2, "Ba 5d": 1, "Sc 3d": 1, "the rest": 3}, "shares_within_0.3_eV_of_the_conduction_band_bottom_percent": {"Sm 5d": 48, "Sc 3d": 45, "O 2p": 4, "Ba 5d": 1, "the rest": 2}, "shares_of_the_highest_filled_state_percent": {"O 2p": 93, "Sm 5d": 2, "Ba 5d": 2, "Sc 3d": 1, "the rest": 3}, "shares_of_the_lowest_empty_state_percent": {"Sc 3d": 48, "Sm 5d": 47, "Ba 5d": 2, "O 2p": 2, "the rest": 2}}, "ground_state": {"method": "r²SCAN", "program": "our DFT code", "energy_above_hull_meV_per_atom": 0, "magnetic_order_without_4f_moments": "none"}, "notes_on_the_results": {"notes": ["The highest energy at which Ba 5p holds most of the states is −10.33 eV, and the next band begins 6.85 eV above that."]}, "run_times": {"this_property": ["Our DFT code, r²SCAN single point with density of states, 2 runs (48 atoms, 75 k-points, 300-point k-mesh for the density of states): 82 s to 2.2 min each on 16 vCPUs.", "Of these, the runs added for the analysis of the shells used 36 vCPU-minutes.", "Of these, the runs added for the analysis of the band edges used 22 vCPU-minutes."]}}